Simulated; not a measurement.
{"formula": "SnVO4", "space_group": "I4_1md", "property": "Raman spectrum", "method": {"name": "harmonic modes at Γ, from force constants by displacements in r²SCAN+U", "program": "The DFT code, with our own scripts for the modes and their symmetries", "known_error": "In our tests on 11 magnets with a gap, ten of them with a U, half of 62 measured Raman lines were met within 1.2%, and nine in ten within 3.8%."}, "notes": ["Only a few kinds of bond are examined in naming a mode's motion, so it may also stretch others.", "The magnetic order has less symmetry than the atoms, and the modes are averaged over its domains, so any splitting that it causes is left out.", "Scattering by magnons is left out.", "The values leave out spin–orbit coupling.", "The remaining notes are on the crystal's structure and ground state.", "r²SCAN+U can choose the wrong magnetic order, or give one to a crystal that really has none.", "A U can give moments to a compound with one d electron that really has none, as it does the metal SrVO₃, and VO₂, whose ions really pair."], "values": {"lines_allowed_by_symmetry": 22, "strongest_line_cm-1": null, "strongest_line_percent_of_area": null, "strongest_line_efficiency_1e-9_per_cm_per_sr": null, "total_efficiency_1e-9_per_cm_per_sr": null, "lines": [{"frequency_cm-1": 93, "symmetry": "E", "kinetic_energy_and_motion": "O 66%, V 28%; stretches V–O"}, {"frequency_cm-1": 143, "symmetry": "B2", "kinetic_energy_and_motion": "O 100%"}, {"frequency_cm-1": 146, "symmetry": "E", "kinetic_energy_and_motion": "Sn 47%, V 39%"}, {"frequency_cm-1": 148, "symmetry": "B1", "kinetic_energy_and_motion": "Sn 69%, V 23%"}, {"frequency_cm-1": 235, "symmetry": "E", "kinetic_energy_and_motion": "Sn 55%, V 28%, O 17%"}, {"frequency_cm-1": 259, "symmetry": "E", "kinetic_energy_and_motion": "O 83%"}, {"frequency_cm-1": 280, "symmetry": "B2", "kinetic_energy_and_motion": "O 100%"}, {"frequency_cm-1": 281, "symmetry": "A1", "kinetic_energy_and_motion": "O 86%; stretches V–O"}, {"frequency_cm-1": 359, "symmetry": "E", "kinetic_energy_and_motion": "V 68%, O 17%, Sn 15%"}, {"frequency_cm-1": 370, "symmetry": "A1", "kinetic_energy_and_motion": "V 50%, Sn 40%"}, {"frequency_cm-1": 384, "symmetry": "B1", "kinetic_energy_and_motion": "V 73%, Sn 26%"}, {"frequency_cm-1": 432, "symmetry": "E", "kinetic_energy_and_motion": "O 89%; stretches V–O"}, {"frequency_cm-1": 452, "symmetry": "B1", "kinetic_energy_and_motion": "O 99%; stretches V–O and Sn–O"}, {"frequency_cm-1": 483, "symmetry": "E", "kinetic_energy_and_motion": "O 96%; stretches Sn–O"}, {"frequency_cm-1": 487, "symmetry": "A1", "kinetic_energy_and_motion": "O 79%, V 20%; stretches V–O"}, {"frequency_cm-1": 519, "symmetry": "B1", "kinetic_energy_and_motion": "O 95%; stretches V–O and Sn–O"}, {"frequency_cm-1": 542, "symmetry": "E", "kinetic_energy_and_motion": "O 98%; stretches Sn–O and V–O"}, {"frequency_cm-1": 598, "symmetry": "A1", "kinetic_energy_and_motion": "O 99%; stretches Sn–O"}, {"frequency_cm-1": 654, "symmetry": "E", "kinetic_energy_and_motion": "O 92%; stretches Sn–O"}, {"frequency_cm-1": 706, "symmetry": "B1", "kinetic_energy_and_motion": "O 97%; stretches V–O and Sn–O"}, {"frequency_cm-1": 735, "symmetry": "A1", "kinetic_energy_and_motion": "O 99%; stretches Sn–O"}, {"frequency_cm-1": 796, "symmetry": "B1", "kinetic_energy_and_motion": "O 100%; stretches Sn–O"}], "optical_modes_by_where_symmetry_allows_them": {"Raman": "6B1 + 2B2", "Raman and infrared": "5A1 + 9E", "neither Raman nor infrared": "2A2"}}, "structure": {"cell": {"a": 6.512, "c": 6.205}, "sites": [["Sn", "4a", 0, 0, 0], ["V", "4a", 0, 0, 0.4978], ["O", "8b", 0, 0.1907, 0.2625], ["O", "8b", 0, 0.2027, 0.742]], "relaxed_in": "r²SCAN+U (U = 1 eV on V)", "starting_structure": "a calculated one from the Alexandria database"}, "ground_state": {"method": "r²SCAN+U", "program": "dft", "energy_above_hull_meV_per_atom": 40, "magnetic_order": "antiferromagnetic"}, "notes_on_the_results": {"notes": ["The lines' areas aren't calculated. The DFT code gives a magnet's only in a GGA, and in PBEsol without a U this one has no gap, or almost none.", "A separate calculation of its harmonic spectrum, by frozen waves, found no imaginary mode at its own wavevectors.", "The remaining notes are on the crystal's structure and ground state.", "Another structure of this formula, one from the Materials Project in space group Cmmm, lies 13 meV per atom below the crystal."]}, "run_times": {"this_property": ["r²SCAN+U finite-difference Γ-point phonons with their ground state (24 atoms, 96 k-points, spin-polarised): 16 min on 16 vCPUs (AMD EPYC).", "PBEsol single point (24 atoms, 32 k-points, spin-polarised): 12 s on 4 vCPUs (AMD EPYC).", "Together these used 4.2 vCPU-hours."]}}